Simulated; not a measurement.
{"formula": "Ba2Au3Ga4Sn", "space_group": "P-4m2", "property": "Mössbauer parameters", "of": {"nucleus": "119Sn"}, "method": {"name": "r²SCAN", "program": "dft", "known_error": "In our tests its isomer shifts missed 27 measured ones by 0.12 mm/s on average, and its splittings were typically a quarter off, and too large for tin(II)."}, "notes": ["The parameters are for atoms at rest. Velocities are for the γ ray of 23.87 keV. The splitting has the sign of eQVzz, for the excited level's tabulated quadrupole moment Q of −132 mb (Stone, IAEA, INDC(NDS)-0833, 2021).", "The isomer shift is against CaSnO₃ or SnO₂, from the density at the nucleus by a straight line that is fitted to the measured shifts of 27 sites. How well it ranks similar crystals hasn't been tested.", "Spin–orbit coupling is left out, which can move the gradients at and beside Au and Sn. In our tests it moved some heavy elements' by next to nothing, and Bi's in Bi₂Se₃ by over half."], "values": {"sites": {"Sn": {"isomer_shift_mm_per_s": 2.19, "quadrupole_splitting_mm_per_s": 1.36, "Vzz_1e21_V_per_m2": -16.4, "asymmetry": 0, "Vzz_axis": "along c"}}}, "structure": {"cell": {"a": 4.608, "c": 11.046}, "sites": [["Ba", "2g", 0, 0.5, 0.2572], ["Au", "1a", 0, 0, 0], ["Au", "2g", 0, 0.5, 0.6188], ["Ga", "1c", 0.5, 0.5, 0.5], ["Ga", "1d", 0, 0, 0.5], ["Ga", "2g", 0, 0.5, 0.8566], ["Sn", "1b", 0.5, 0.5, 0]], "relaxed_in": "r²SCAN", "starting_structure": "a calculated one from the Alexandria database"}, "ground_state": {"method": "r²SCAN", "program": "dft", "energy_above_hull_meV_per_atom": 15, "magnetic_order": "none"}, "notes_on_the_results": {"notes": ["By Löwdin's projections, Sn's valence shell holds 1.30 s and 2.58 p electrons, of which the p orbital along the axis of Vzz holds 0.93 electrons, and the two across it 0.82 each on average. These counts move charge from anions to cations, so they compare only between sites with like neighbours, and to about 0.03 electron. In our tests an imbalance of under 0.2 electron followed the gradient poorly. In a few test crystals an s electron was worth about +3.6 mm/s of shift, and a p electron −0.4."]}, "run_times": {"this_property": ["r²SCAN single point with electric field gradients (10 atoms, 1,620 k-points): 33 s on 16 vCPUs (AMD EPYC).", "r²SCAN single point with electric field gradients (10 atoms, 784 k-points): 47 s on 4 vCPUs (AMD EPYC).", "r²SCAN single point (10 atoms, 384 k-points): 47 s on 4 vCPUs (AMD EPYC).", "Together these used 15 vCPU-minutes."]}}